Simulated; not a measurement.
{"formula": "AgPtAsS2", "space_group": "Cmc2_1", "property": "electric field gradients and quadrupole couplings", "method": {"name": "r²SCAN", "program": "dft", "known_error": "In our tests on 74 crystals, 83 quadrupole couplings of various elements lay typically 10% from the measured ones, and within 25% four times in five, though small ones can be far off."}, "notes": ["The gradients are for atoms at rest. Vzz is the tensor's principal value of largest size. A coupling is the size of eQVzz/h, for the isotope's tabulated quadrupole moment Q (Stone, IAEA, INDC(NDS)-0833, 2021). A site's number counts its element's sites in the structure's order.", "Spin–orbit coupling is left out, which can move the gradients at and beside Pt. In our tests it moved some heavy elements' by next to nothing, and Bi's in Bi₂Se₃ by over half.", "The remaining notes are on the crystal's structure and ground state.", "r²SCAN puts Cu's and Ag's filled d levels too high, so such a compound's gap is typically 0.6 to 1.1 eV too narrow, and can close."], "caution": "Some of these results are doubtful; see the notes after them.", "values": {"sites": {"Ag": {"Vzz_1e21_V_per_m2": -9.2, "asymmetry": 0.7}, "Pt": {"Vzz_1e21_V_per_m2": null}, "As": {"Vzz_1e21_V_per_m2": 14.6, "asymmetry": 0.02, "Vzz_axis": "towards a neighbouring S", "isotope": "75As", "quadrupole_coupling_size_MHz": 110, "highest_NQR_line_MHz": 54.9}, "S1": {"Vzz_1e21_V_per_m2": -14.3, "asymmetry": 0.06, "isotope": "33S", "quadrupole_coupling_size_MHz": 24.1, "highest_NQR_line_MHz": 12.0}, "S2": {"Vzz_1e21_V_per_m2": -17.1, "asymmetry": 0.61, "isotope": "33S", "quadrupole_coupling_size_MHz": 28.6, "highest_NQR_line_MHz": 15.2}}}, "structure": {"cell": {"a": 3.789, "b": 17.255, "c": 5.93}, "sites": [["Ag", "4a", 0, 0.0373, 0], ["Pt", "4a", 0, 0.316, 0.0099], ["As", "4a", 0, 0.2676, 0.4019], ["S", "4a", 0, 0.0989, 0.6107], ["S", "4a", 0, 0.3695, 0.6374]], "relaxed_in": "r²SCAN", "starting_structure": "a calculated one, made by putting other elements into a structure from the Materials Project or the Crystallography Open Database and relaxing it with the learned potential PET-OMat"}, "ground_state": {"method": "r²SCAN", "program": "dft", "energy_above_hull_meV_per_atom": 0, "magnetic_order": "none"}, "notes_on_the_results": {"notes": ["In 10²¹ V/m², Vzz comes out as −5.8 (asymmetry 0.92) at Pt. That isn't given as a value, since it's what is left of large parts that cancel, on which our codes have disagreed.", "Among the atoms of As, Vzz lies along 2 different directions.", "By Löwdin's projections, As's p orbital along the axis of Vzz holds 0.87 electrons, and the two across it 1.16 each on average. These counts move charge from anions to cations, so they compare only between sites with like neighbours, and to about 0.03 electron. In our tests such counts followed large changes of a gradient, but not always those of about 10%.", "Where the asymmetry is near 1, Vzz's sign and axis say little."]}, "run_times": {"this_property": ["r²SCAN single point with electric field gradients (10 atoms, 240 k-points): 25 s on 4 vCPUs (AMD EPYC).", "r²SCAN single point (10 atoms, 240 k-points): 32 s on 4 vCPUs (AMD EPYC).", "Together these used 3.8 vCPU-minutes."]}}